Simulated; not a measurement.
{"formula": "RbK2VBr6", "space_group": "R3", "property": "magnetocrystalline anisotropy and orbital moments", "method": {"name": "r²SCAN with spin–orbit coupling, in the projected form, by second variation", "program": "dft", "known_error": "Our tests hardly cover such a crystal, and so don't give its error. r²SCAN has no unique form for spins that can tilt. On 60 random magnets with small cells, in the DFT code but with older PAW data and coarser k-meshes, the spin–orbit part in its multicollinear form, which we trust less, differed from the projected form's by a median of 21%, and had the other sign for 6. In the projected form, second variation came within 10% of self-consistent runs for 56 of the 58 of those that had both."}, "notes": ["These values belong to the calculated collinear order, which may well not be the real one, and another order would have others.", "None of the insulators with first-row d³ or high-spin d⁵ ions that we set against measurement had a measured anisotropy over 0.3 meV per magnetic atom. Where the calculated one was larger, PBE and r²SCAN have differed by as much as a factor of two or three.", "The anisotropy is for 0 K, and includes the dipolar energy. We haven't tested the orbital moments against measurements.", "An element's sites are numbered as they come in the structure.", "The remaining notes are on the crystal's structure and ground state.", "In our tests on five chlorides and bromides, the gap in r²SCAN with a U was up to 1.5 eV too narrow.", "r²SCAN+U+rVV10 can choose the wrong magnetic order, or give one to a crystal that really has none."], "caution": "Some of these results are doubtful; see the notes after them.", "values": {"anisotropy_constant_MJ_per_m3": -0.16, "anisotropy_energy_meV_per_magnetic_atom": -0.35, "easy_plane_at_right_angles_to": "c", "direction_is_clear_of_the_known_error": null, "spin_magnetisation_T": 0.07, "orbital_moments_μB": {"spins along c": {"V": 0.008, "Br2": 0.001}, "spins along a": {"V": -0.033, "Br2": 0.002}}}, "structure": {"cell": {"a": 7.964, "c": 19.042}, "sites": [["Rb", "3a", 0, 0, 0], ["K", "3a", 0, 0, 0.2175], ["K", "3a", 0, 0, 0.7252], ["V", "3a", 0, 0, 0.5063], ["Br", "9b", 0.0291, 0.7556, 0.5854], ["Br", "9b", 0.0879, 0.3807, 0.0987]], "relaxed_in": "r²SCAN+U+rVV10 (U = 1 eV on V)", "starting_structure": "a calculated one from the Alexandria database"}, "ground_state": {"method": "r²SCAN+U+rVV10", "program": "dft", "energy_above_hull_meV_per_atom": 60, "magnetic_order": "ferromagnetic", "kind_of_order_is_decided_in_this_method": false}, "notes_on_the_results": {"notes": ["These values may be far off, even in sign, since it is an insulator whose V has 2 of one spin's d orbitals, and none of the other's, over 80% full.", "Spin–orbit coupling is added to the collinear state by second variation. In r²SCAN the spin moments within atomic spheres are V 1.83 μB. This calculation leaves out the U, so its moments and gap differ from the ground state's. Without spin–orbit coupling, and on a rough k-mesh, the gap is about 1.0 eV.", "The spins come out lying in the plane at right angles to c. Along c they cost 0.355 meV per magnetic atom more, so K = −0.163 MJ/m³, to within about 0.002 from the k-points and their smearing.", "In meV per magnetic atom, the energy along a less that along c is made of −0.355 from spin–orbit coupling in second variation and +0.000 from the dipolar fields between the atoms (without a sample's shape). Half the change in each element's spin–orbit energy is Rb +0.000, K +0.001, V −0.214, Br −0.128. That splits what two elements cause together equally between them, and would add up to the first part if second order were exact.", "Orbital moments are means over a site's atoms, projected on orthogonalised (Löwdin) atomic orbitals, in second variation, and positive where parallel to the atom's spin.", "The anisotropy field 2|K|/M would be 6.1 T, but no field, magnetic hardness or energy product is given as a value where μ₀M is under 0.2 T.", "The dipolar part is summed over the spin density of the run without spin–orbit coupling. It leaves out each atom's field on itself, taking an atom to be all the points that lie nearest to it. With touching spheres as the atoms, it would be −0.001 meV per magnetic atom, in place of +0.000.", "In its projected form, r²SCAN sees the spin density only along the direction that is being tested, so a tilt of the spins away from that direction has no exchange field.", "The finest k-mesh has 216 points, with a smearing of 0.05 eV. The directions are compared by their free energies at that smearing. The PAW data and the cutoff, of 429 eV, are the defaults of the DFT code.", "The remaining notes are on the crystal's structure and ground state.", "The magnetic order is undecided, since the lowest states are too close to rank with confidence. The spins lie 7.8 Å or more apart and hardly couple, so they would be paramagnetic at all but the lowest temperatures.", "The gap depends on the order: in r²SCAN+U+rVV10 and on the same k-points, another state, with opposed spins and no net moment, has a gap that is 0.05 eV wider."]}, "run_times": {"this_property": ["r²SCAN single point (10 atoms, 3×3×3 k-mesh, spin-polarised): 9 s on 4 vCPUs (Intel Xeon).", "NumPy and SciPy, dipolar sum over the spin density: 6 s on 4 vCPUs (Intel Xeon).", "r²SCAN single point with force-theorem magnetic anisotropy, continued from the converged state (10 atoms, 3×3×3 k-mesh, 6×6×6 k-mesh for the non-self-consistent bands, spin-polarised): 49 s on 4 vCPUs (Intel Xeon).", "Together these used 4.3 vCPU-minutes."]}}